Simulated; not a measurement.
{"formula": "Y2MgSe", "space_group": "R-3m", "property": "orbital make-up of the electronic states", "method": {"name": "r²SCAN+rVV10, with Löwdin's projections of the states", "program": "our DFT code", "known_error": "In our tests on 61 crystals, our DFT code and VASP agreed within 0.05 eV on a centre and 1 point on a share nine times in ten, but another choice of orbitals often changes a share by 10 to 60% of itself, and typically moves a centre by 0.1 eV, or by 0.3 for an early metal's d and 0.7 for a metal's p."}, "notes": ["Our DFT code projects the states on free atoms' orbitals, made orthogonal by Löwdin's method, and our own script averages over energy, so counts and shares are approximate.", "A shell's centre is the mean energy of the middle 80% of its filled states, over all its element's atoms, and its marks are the means around their 10% and 90% points. Its count includes its share of the bonds, so a formally empty shell has one too.", "Energies are from the Fermi level, and states are counted down to −17 eV. A shell may have gaps between its marks, so its centre is a mean and needn't be a level. Weight in a distant band can pull a mark far out, and the centre too.", "Densities of states are of both spins, and are converged to about 5%, except beside narrow peaks and in dips. Those at the Fermi level are averaged over about 0.1 eV, so beside a steep edge they take in its tail.", "The rest of the states lies in shells that aren't named, such as most elements' outer s, or in no orbital, as between the atoms. Most metals' empty p shells aren't projected on, so their neighbours' counts and shares take in part of that weight.", "The d shell of Y is wide enough to take in part of the neighbours' states, so its weight in the filled states and at the Fermi level can be too high.", "These states are calculated without spin–orbit coupling, which would split Se 4p."], "structure": {"cell": {"a": 3.863, "c": 25.051}, "sites": [["Y", "6c", 0, 0, 0.2368], ["Mg", "3a", 0, 0, 0], ["Se", "3b", 0, 0, 0.5]], "relaxed_in": "r²SCAN+rVV10", "starting_structure": "a calculated one from the Alexandria database"}, "values": {"filled_shells": {"Y 4d": {"electrons_per_atom": 2.3, "centre_eV": -1.94, "lower_mark_eV": -6.8, "upper_mark_eV": -0.2}, "Se 4p": {"electrons_per_atom": 4.5, "centre_eV": -4.86, "lower_mark_eV": -5.9, "upper_mark_eV": -3.7}}, "states_at_the_fermi_level_per_eV_per_atom": 0.67, "mean_states_per_eV_per_atom_in_ranges_from_the_fermi_level": {"−1.5 to 0 eV": 0.65, "−0.3 to 0 eV": 0.62, "0 to 0.3 eV": 0.66, "0 to 1.5 eV": 0.51}, "shares_at_the_fermi_level_percent": {"Y 4d": 77, "Se 4p": 4, "the rest": 18}, "states_at_the_fermi_level_per_eV_per_atom_of_its_element": {"Y 4d": 1.04, "Se 4p": 0.11}}, "ground_state": {"method": "r²SCAN+rVV10", "program": "our DFT code", "energy_above_hull_meV_per_atom": 87, "magnetic_order": "none"}, "notes_on_the_results": {"notes": ["Within 1.5 eV of the Fermi level the density of states, per eV and atom and averaged over about 0.1 eV, is highest (1.05) at −0.85 eV. It stays above half of that from −1.18 to +0.42 eV. Within 1.5 eV of the Fermi level it is lowest (0.18) at the lower end of that range."]}, "run_times": {"this_property": ["Our DFT code, r²SCAN+rVV10 single point with density of states (4 atoms, 11×11×11 k-mesh, 20×20×20 k-mesh for the density of states): 16 s on 16 vCPUs (AMD EPYC)."]}}